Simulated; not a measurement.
{"property": "capture of carriers at a defect's level", "host": "Hf₀.₅Zr₀.₅O₂ in hafnia's polar orthorhombic form, with Hf and Zr in alternate (001) planes", "formula": "HfZrO4", "space_group": "Pc", "defect": "Al on a site of Hf next to Sc on a site of Hf", "symbol": "Al_Hf–Sc_Hf", "level": "(0/-1)", "series": ["Capture at the levels of Al_Hf–Sc_Hf in Hf₀.₅Zr₀.₅O₂ in hafnia's polar orthorhombic form, with Hf and Zr in alternate (001) planes", "Capture at the (0/-1) level of Al_Hf in Hf₀.₅Zr₀.₅O₂ in hafnia's polar orthorhombic form, with Hf and Zr in alternate (001) planes, alone and with a neighbouring defect", "Capture at the (0/-1) level of Sc_Hf in Hf₀.₅Zr₀.₅O₂ in hafnia's polar orthorhombic form, with Hf and Zr in alternate (001) planes, alone and with a neighbouring defect"], "method": "Every value is calculated by DFT, and not measured, in our plane-wave PAW DFT code. Each is under its method's name: the screened hybrid HSE06; DD-r²SCAN, which is r²SCAN with a share of 1/ε∞ = 0.205 of unscreened exact exchange; the middle-range hybrid HISS; or plain r²SCAN, whose gap is too narrow. The cell has 144 sites, on r²SCAN's lattice, with one mean-value k-point and smooth cutoffs centred on 510 eV (HSE06 and HISS) and 540 eV (DD-r²SCAN and r²SCAN). Each charge's start came from a search of many sites, shapes and spins in r²SCAN and HSE06, on an earlier build. HSE06 relaxed those starts. To find two states that a downhill path joins, one charge's structure is then given the other charge and relaxed. Each method relaxed both states at those spins, and followed each along the line through the minima, with closed shells kept unpolarised. Lower electronic states were searched for at both minima's structures, and not at the other points. The points take a looser SCF tolerance than the default, which moved a test's energy by under 0.2 meV. Where the carrier leaves its orbital on the defect, the difference of the two curves is extended as a straight line. Levels have Kumagai and Oba's correction (Phys. Rev. B 89, 195205), and count from that method's own band edges. The ions beyond the cell are added, as a second vibration that a point charge displaces, to the relaxation energies, Huang–Rhys factors, light, barriers and cross-sections. Cross-sections follow Alkauskas, Yan and Van de Walle (Phys. Rev. B 90, 075202), on each method's anharmonic curves. All take HSE06's electron–phonon coupling with the bands within 26 meV of the edge, uncorrected for the cell's charge, and a point charge's Sommerfeld factor at HSE06's harmonic mean mass. That analysis is by our own code. There is no spin–orbit coupling, dispersion term, vibrational entropy or narrowing of the gap by vibrations.", "lab_check": {"result": "This kind missed most of the marks that were set before it was compared with measurements. Only its levels passed. The figures are HSE06's, mostly for Si, Ge and GaN, and no gate oxide or silicon nitride was checked.", "levels": "Passed in HSE06 and DD-r²SCAN, and missed in the other two. 55 of 57 were found, and missed by 0.13 eV on average (10% of the gap), and by up to 0.67. DD-r²SCAN's missed by 0.13, HISS's by 0.18 and r²SCAN's by 0.28. Differences within a host missed by 0.14 eV, which is 90% of their mean size, though those over 0.2 eV had the right sign in 93% of pairs. The only three in oxides (Ga₂O₃ and ZnO) were all about 0.4 eV too shallow (34 to 71% of their depth). HSE06's gaps of GaN and AlN are 8% too narrow, and the other hybrids' 5 to 16% too wide. Oxides' gaps may be further off.", "relaxation_energies": "Missed. 20 were too large by 0.17 eV on average (53% of the measured mean), as an offset and not a factor, and the other hybrids' were larger still. In GaN about 0.07 eV of that comes from how the measured ones are defined. Changes within a host were good to 28%, and those over 0.1 eV had the right sign in 96% of pairs. Ten phonon energies were 37% too low, largely as they leave out the ions beyond the cell.", "light": "Missed. All 16 energies were too low, by 0.45 eV on average (17%; DD-r²SCAN's missed by 12% and HISS's by 11%) and by up to 1.3 in ZnO, though changes over 0.2 eV within a host all had the right sign. Ten widths in GaN were within 11% on average, but their order was unreliable.", "cross_sections": "Missed badly. 30 of 44 got a value. The 16 that release under three times their relaxation energy were off by a median factor of 10, and by up to 10⁵. The other 14 were off by a median factor of about 6,000, and by up to 10¹⁰ or more, nearly all too low, as were all 7 at attractive centres.", "barriers": "Missed. The cross-sections' own had a value for only 11, which missed by 0.02 eV on average, or as much as their size. Of the 16 classical barriers on the curves, 8 were under 0.1 eV, and the rest were 0.12 to 2.3 eV. So a high barrier or a small cross-section here doesn't show that the real capture is slow."}, "known_error": "A random sample, of 69 levels of 25 defects, was repeated in HSE06 in a cell about twice as large, at one k-point. In gaps over 2 eV the levels moved by 0.3% of the gap on average, the relaxation energies by 1.5% of their mean and the barriers by 5% of theirs. In narrower gaps those were 1.3%, 7% and 27%, the last mostly in a few cases. Cross-sections typically moved under twofold, but at worst by over 10⁵ (in Ge). By the later, fuller set of those repeats, about one in nine distances between the minima, and one in seven Huang–Rhys factors, moved by 10% or more. Searching 26 crossings in all coordinates changed their barriers by about 20% of their mean, and lowered 5 by over 0.1 eV. In a small cell, VASP's HSE06 repeated 172 sums of the two relaxation energies to 0.3% of their mean in the wider gaps, and to 0.5% in the narrower. In one more it ended in another electronic state, and was 55% higher. A barrier that rests on an extended curve is rough. Searching 61 defects again, with three times the random moves, found a lower state at 7 of their 183 stable charges (4%).", "definitions": "Q is the mass-weighted distance along the straight line from the higher charge's minimum (x = 0) to the lower's (x = 1). A charge's relaxation energy is its energy at the other's structure above its own minimum. Its phonon energy is from the cell's curvature along Q about that minimum, and its Huang–Rhys factor counts the phonons in its relaxation. A barrier on the curves is the least classical energy at which the two states meet, with the carrier at its band's edge. Tunnelling or a crossing off the line can make a real activation energy far lower, and a repulsive centre's field adds to it. Marcus's is (released − λ)²/4λ, for the mean relaxation energy λ, where the two are within twofold. A capture is inverted if it releases more than the final charge's relaxation energy. Light's energies are vertical ones, between the level and that band's edge. They're given where they lie in the gap and both charges keep the carrier on the defect, and don't show that it glows. A width is at half height, for a Gaussian. It takes one vibration along the line for all those in the cell, and so is narrower than they would give wherever soft and stiff ones both take part. A cross-section is for direct capture by many phonons alone, into one final structure, and is the coefficient over √(3kT/m), with the density-of-states mass. It leaves out capture through excited or hydrogen-like states, other vibrations, Auger capture and light, so a real one can be far larger. The carrier is taken to be in its band, though many oxides trap holes by themselves. A host's atom between the sites, with an empty site beside it, has sometimes just swung aside by about 1 Å, with its bonds whole. A small v is a vacancy.", "notes_with_values_in_HSE06_unless_they_name_another_method": ["In this host HSE06 traps a hole with no defect, about 0.35 eV from its band's edge. So a defect binds one only by as much as its level is deeper than that.", "Some of these results are doubtful; see the notes after them."], "band_gap_eV": {"HSE06": 5.62, "DD-r²SCAN": 6.33, "HISS": 6.49, "r²SCAN": 4.47}, "level_above_valence_band_eV": {"HSE06": 1.87, "DD-r²SCAN": 1.98, "HISS": 2.39, "r²SCAN": 0.8}, "distance_between_the_minima_u½Å": {"HSE06": 4.35, "DD-r²SCAN": 4.66, "HISS": 4.9, "r²SCAN": 4.24}, "longest_move_of_an_atom_Å": {"HSE06": 0.73, "DD-r²SCAN": 0.79, "HISS": 0.84, "r²SCAN": 0.71}, "part_of_each_relaxation_energy_from_ions_beyond_the_cell_eV": 0.29, "states": [{"charge": 0, "net_spin_μB": 0, "structure_in_HSE06": "One Al lies 0.46 Å from a 7-fold site of Hf, with 6 O at 1.82 to 2.25 Å. One O lies between the sites, with 1 O at 1.46 Å, 1 Al at 1.87 Å and 1 Zr at 2.37 Å. One Sc lies on a 7-fold site of Hf, with 6 O at 2.01 to 2.26 Å. A 3-fold site of O is empty, 2.44 Å from the Al, 1.04 Å from the O and 2.32 Å from the Sc.", "relaxation_energy_eV": {"HSE06": 2.79, "DD-r²SCAN": 2.93, "HISS": 3.74, "r²SCAN": 1.57}, "phonon_energy_meV": {"HSE06": 70, "DD-r²SCAN": 71, "HISS": 78, "r²SCAN": 63}, "Huang_Rhys_factor": {"HSE06": 39.0, "DD-r²SCAN": 41.0, "HISS": 48.0, "r²SCAN": 24.0}}, {"charge": -1, "net_spin_μB": 1, "structure_in_HSE06": "One Al lies 0.34 Å from a 7-fold site of Hf, with 6 O at 1.91 to 2.01 Å. One Sc lies on a 7-fold site of Hf, with 7 O at 2.04 to 2.57 Å. Those two atoms are 4.02 Å apart.", "relaxation_is_a_rough_one_from_an_extended_curve_in": "HSE06, HISS and r²SCAN", "relaxation_energy_eV": {"HSE06": 4.17, "DD-r²SCAN": 4.19, "HISS": 4.73, "r²SCAN": 3.82}, "phonon_energy_meV": {"HSE06": 28, "DD-r²SCAN": 29, "HISS": 31, "r²SCAN": 29}, "Huang_Rhys_factor": {"HSE06": 140.0, "DD-r²SCAN": 140.0, "HISS": 150.0, "r²SCAN": 130.0}}], "electron_capture": {"reaction": "Al_Hf–Sc_Hf(0) + e⁻ → Al_Hf–Sc_Hf(-1)", "centre": "neutral", "energy_released_eV": {"HSE06": 3.75, "DD-r²SCAN": 4.35, "HISS": 4.1, "r²SCAN": 3.66}, "barrier_rests_on_an_extended_curve_in": "HSE06, DD-r²SCAN, HISS and r²SCAN", "barrier_on_the_curves_eV": {"HSE06": 0.01, "DD-r²SCAN": 0.0, "HISS": 0.03, "r²SCAN": 0.0}, "Marcus's_barrier_eV": {"HSE06": 0.01, "DD-r²SCAN": 0.04, "HISS": 0.0}, "emitted_light_eV": {"DD-r²SCAN": 0.16}, "no_cross_section": "No usable electron–phonon coupling was obtained."}, "hole_capture": {"reaction": "Al_Hf–Sc_Hf(-1) + h⁺ → Al_Hf–Sc_Hf(0)", "centre": "attractive", "energy_released_eV": {"HSE06": 1.87, "DD-r²SCAN": 1.98, "HISS": 2.39, "r²SCAN": 0.8}, "Marcus's_barrier_eV": {"HSE06": 0.19, "DD-r²SCAN": 0.17, "HISS": 0.2}, "absorbed_light_that_frees_the_carrier_eV": {"DD-r²SCAN": 6.17}, "no_cross_section": "No usable electron–phonon coupling was obtained."}, "agreement_between_methods": {"the_level_lies": {"in the gap's lower half": "HSE06, DD-r²SCAN, HISS and r²SCAN"}, "the_lower_barrier_on_the_curves_is": {"the electron's": "HSE06, DD-r²SCAN, HISS and r²SCAN"}, "the_electron's_capture_is": {"not inverted": "HSE06, HISS and r²SCAN", "inverted": "DD-r²SCAN"}, "the_hole's_capture_is": {"not inverted": "HSE06, DD-r²SCAN, HISS and r²SCAN"}, "range_of_λ_among_the_hybrids_as_percent_of_its_mean": 20}, "atoms_in_HSE06": {"orbital_that_takes_the_carrier": "By Löwdin's projections at x = 0.43 and one k-point, which can make like atoms differ, it has 48% on O1 (mostly p) and 37% on O2 (mostly p), and 2% on the half of the atoms that is furthest from the defect.", "bonds_and_near_distances_that_change_most_Å_from_0_to_-1": ["O2–O1 1.463 → 2.334", "O1–Sc1 3.320 → 2.574", "O2–Al1 2.249 → 1.986", "O2–Zr1 2.968 → 3.198", "O3–Al1 1.824 → 1.946", "O2–Hf1 2.166 → 2.052"], "columns": "atom | place at x = 0, in Å from the defect's middle | move to x = 1, in Å | moments at x = 0 and 1, in μB | Bader charges likewise", "nearest_atoms": ["Al1 | 1.04 -1.60 0.60 | 0.06 0.19 -0.11 | 0.00 0.01 | 2.58 2.59", "O1 | 0.92 -0.10 -0.51 | -0.73 0.06 0.04 | 0.00 0.73 | -0.81 -0.98", "Sc1 | -1.92 1.38 0.36 | 0.10 -0.04 -0.01 | 0.00 0.01 | 2.17 2.18", "O2 | 2.38 -0.19 -0.53 | 0.13 -0.14 0.14 | 0.00 0.17 | -0.81 -1.36", "O3 | -0.40 -2.38 1.41 | 0.02 0.04 -0.04 | 0.00 0.00 | -1.49 -1.47", "O4 | 2.16 -2.73 1.57 | 0.00 0.06 -0.04 | 0.00 0.00 | -1.48 -1.45", "O5 | 1.41 -0.43 2.07 | -0.01 0.05 0.01 | 0.00 0.00 | -1.45 -1.45", "O6 | 1.84 -2.63 -0.89 | -0.04 -0.02 -0.03 | 0.00 0.00 | -1.47 -1.46", "O7 | -3.21 2.36 1.56 | 0.03 -0.02 -0.03 | 0.00 0.00 | -1.37 -1.38", "O8 | -2.59 -0.35 -0.48 | -0.01 -0.01 0.01 | 0.00 0.04 | -1.39 -1.37", "O9 | -1.20 0.30 2.04 | -0.04 0.04 0.09 | 0.00 0.00 | -1.36 -1.35", "O10 | -0.69 2.46 -0.99 | -0.02 0.11 -0.01 | 0.00 0.00 | -1.41 -1.41", "O11 | -0.54 2.70 1.54 | 0.02 0.00 0.00 | 0.00 0.00 | -1.38 -1.38", "Zr1 | 0.61 1.35 -2.36 | -0.06 -0.02 0.04 | 0.00 0.00 | 2.74 2.74", "Hf1 | 3.53 1.46 0.28 | -0.04 -0.11 -0.02 | 0.00 0.00 | 2.77 2.77", "Zr2 | 3.14 -1.40 -2.32 | -0.04 0.04 0.09 | 0.00 0.00 | 2.74 2.74"]}, "curves_in_HSE06": {"columns": "x | Q in u½Å | the cell's energy in eV above its own minimum, of Al_Hf–Sc_Hf(0) | of Al_Hf–Sc_Hf(-1). Brackets mark a point that the curve leaves out, as one charge's electrons are changing their state there or before it, and a dash one that wasn't obtained.", "points": ["-0.38 | -1.64 | 2.664 | –", "-0.30 | -1.30 | 1.452 | –", "-0.21 | -0.92 | 0.638 | –", "-0.14 | -0.60 | 0.235 | (4.009)", "0.00 | 0.00 | 0.000 | (3.633)", "0.14 | 0.62 | 0.169 | 2.617", "0.29 | 1.24 | 0.556 | 1.606", "0.43 | 1.86 | 1.035 | 0.891", "0.57 | 2.49 | 1.518 | 0.433", "0.71 | 3.11 | 1.941 | 0.166", "0.86 | 3.73 | 2.267 | 0.036", "1.00 | 4.35 | 2.499 | 0.000", "1.27 | 5.54 | (2.806) | 0.117", "1.60 | 6.95 | (3.323) | 0.693", "1.81 | 7.89 | – | 1.426", "2.05 | 8.92 | – | 2.661"]}, "host_crystal": {"primitive_cell_Å": ["0.0000 5.0511 0.0000", "-0.0077 0.0000 5.0781", "5.2654 0.0000 -0.0080"], "supercell_matrix": [[-2, 1, -1], [1, -2, -1], [-1, -2, 1]], "nearest_image_Å": 12.5, "means_over_directions_in_r²SCAN": {"optical_permittivity": 4.88, "static_permittivity": 23.6, "mean_longitudinal_optical_phonon_meV": 83}, "masses_of_one_band_and_valley_in_HSE06": {"electron": {"density_of_states": 1.8, "harmonic_mean": 1.8}, "hole": {"density_of_states": 2.5, "harmonic_mean": 1.7}}}, "notes_on_the_results": {"notes_with_values_in_HSE06_unless_they_name_another_method": ["At the other charge's structure Al_Hf–Sc_Hf(0) has a lower electronic state than the one whose values are given: by 0.66 eV in HSE06 (net spin 2 μB), 0.91 eV in DD-r²SCAN (net spin 2 μB), 1.17 eV in HISS (net spin 2 μB) and 0.42 eV in r²SCAN (net spin 2 μB).", "Al_Hf–Sc_Hf(-1) is never the lowest charge (a negative U), by at least 0.26 eV: 0 and -2 are equal at 1.60 eV from the valence band's edge.", "In HSE06, DD-r²SCAN, HISS and r²SCAN an atom moves by over 0.6 Å, so one straight vibration describes the change only roughly.", "In DD-r²SCAN the carrier changes its orbital on the defect between the minima. The curves keep to one orbital, so barriers beyond that change are less sure.", "In r²SCAN the relaxation energy of Al_Hf–Sc_Hf(0) is from a calculated point that the curves leave out, where the carrier has partly spread. The extended curve passes above it, at 2.04 eV, since the spreading lowers that point and the extension can overshoot."]}, "run_times": ["HSE06 relaxation and search for lower electronic states in our DFT code, 3 runs (144 atoms): 30 to 46 s each on one H100.", "HSE06 in our DFT code: both charges' relaxations, the points of both curves, and the searches for lower electronic states (144 atoms): 281 s on one H100.", "HSE06 relaxation of the perfect supercell, and band edges in the primitive cell, in our DFT code (144 atoms): 24 s on one H200.", "HSE06 electron–phonon couplings with the band edges in our DFT code (144 atoms): 58 s on one H100.", "DD-r²SCAN in our DFT code: both charges' relaxations, the points of both curves, and the searches for lower electronic states (144 atoms): 449 s on one H100.", "DD-r²SCAN relaxation of the perfect supercell, and band edges in the primitive cell, in our DFT code (144 atoms): 24 s on one H200.", "HISS in our DFT code: both charges' relaxations, the points of both curves, and the searches for lower electronic states (144 atoms): 464 s on one H100.", "HISS relaxation of the perfect supercell, and band edges in the primitive cell, in our DFT code (144 atoms): 34 s on one H200.", "r²SCAN in our DFT code: both charges' relaxations, the points of both curves, and the searches for lower electronic states (144 atoms): 1,437 s on 32 vCPUs (AMD EPYC 9755).", "r²SCAN relaxation of the perfect supercell, and band edges in the primitive cell, in our DFT code (144 atoms): 17 s on 32 vCPUs (AMD EPYC)."]}